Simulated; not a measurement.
{"formula": "Ca2Fe(PO4)2·4H2O", "space_group": "P-1", "property": "relaxed structure and formation energy", "method": {"name": "r²SCAN+U (U = 2.5 eV on Fe)", "program": "dft", "known_error": "On oxides and halides with a U in our tests, it missed measured formation enthalpies by 0.03 eV per atom and volumes by 1% on average. Its competing phases and elements may have used any of our builds. Put on one zero, their energies agreed within 0.13 meV per atom in nine of ten, but about one magnetic run in fifty ended in another state."}, "notes": ["The hull is built from a list of measured and predicted phases of these elements, in the same method. Most of those were relaxed by a learned potential and then loosely by DFT, which in a few left the potential's cell as it was.", "The energies of the metals with a U, and of O₂, F₂ and Cl₂, each have a shift that is fitted to measured formation enthalpies.", "The formation energy leaves out zero-point energy, which matters with so much hydrogen.", "A label such as H1 counts that element's sites, in the structure's order.", "Our list of phases has no other structure of this formula, so none was compared.", "In our tests on oxides, the gap in r²SCAN with a U missed measured ones by 0.5 eV on average, and was about as often too wide as too narrow.", "r²SCAN+U can choose the wrong magnetic order, or give one to a crystal that really has none."], "caution": "Some of these results are doubtful; see the notes after them.", "structure": {"cell": {"a": 5.889, "b": 6.42, "c": 6.829, "alpha": 70.37, "beta": 78.31, "gamma": 75.53}, "sites": [["Ca", "2i", 0.294, 0.3395, 0.2098], ["Fe", "1a", 0, 0, 0], ["H", "2i", 0.1795, 0.8574, 0.3761], ["H", "2i", 0.2335, 0.8275, 0.7097], ["H", "2i", 0.3225, 0.0572, 0.6758], ["H", "2i", 0.3739, 0.8353, 0.1937], ["P", "2i", 0.2267, 0.4367, 0.717], ["O", "2i", 0.0224, 0.3307, 0.873], ["O", "2i", 0.1141, 0.6874, 0.6248], ["O", "2i", 0.2396, 0.9472, 0.2337], ["O", "2i", 0.3105, 0.9044, 0.7771], ["O", "2i", 0.32, 0.3167, 0.5497], ["O", "2i", 0.4255, 0.4086, 0.847]], "relaxed_in": "r²SCAN+U (U = 2.5 eV on Fe)", "before_relaxation": {"source": "a measured one from the Crystallography Open Database", "space_group": "P-1", "cell": {"a": 5.898, "b": 6.447, "c": 6.816, "alpha": 70.76, "beta": 78.36, "gamma": 75.76}, "sites": [["Ca", "2i", 0.2925, 0.3428, 0.2094], ["Fe", "1a", 0, 0, 0], ["H", "2i", 0.187, 0.86, 0.352], ["H", "2i", 0.239, 0.823, 0.737], ["H", "2i", 0.33, 0.022, 0.683], ["H", "2i", 0.355, 0.863, 0.192], ["P", "2i", 0.2283, 0.433, 0.7181], ["O", "2i", 0.0258, 0.3274, 0.8745], ["O", "2i", 0.1156, 0.6806, 0.6255], ["O", "2i", 0.2356, 0.9502, 0.2351], ["O", "2i", 0.3098, 0.9019, 0.7804], ["O", "2i", 0.3211, 0.3121, 0.5514], ["O", "2i", 0.4261, 0.4082, 0.8467]]}}, "values": {"formation_energy_eV_per_atom": -2.036, "energy_above_hull_meV_per_atom": 0, "band_gap_eV": 3.83, "gap_is_direct": true, "least_direct_gap_eV": 3.83, "density_g_per_cm3": 2.83, "volume_Å3_per_atom": 9.34, "magnetic_order": "ferromagnetic", "kind_of_order_is_decided_in_this_method": false, "net_moment_μB_per_formula_unit": 4.0, "dimensions_of_bonding": 3, "is_polar": false, "nearest_neighbours_Å": {"H–O": 0.99, "P–O": 1.53, "Fe–O": 2.03, "Ca–O": 2.31}, "neighbours": {"Ca": "7 O at 2.31 to 2.56 Å [1 more O at 3.08 Å]", "Fe": "6 O (2 at 2.03 and 4 at 2.23 Å) [FeO₆ octahedron]", "H1, H2 and H3": "1 O at 0.99 to 1.01 Å, facing 1 O at 1.57 to 1.71 Å (O–H···O 170 to 174°)", "H4": "1 O at 0.99 Å, facing 1 O at 1.78 Å (O–H···O 167°)", "P": "4 O at 1.53 to 1.56 Å", "O1": "1 P at 1.56 Å, 1 Fe at 2.03 Å (P–O–Fe 129°) and 1 Ca at 2.43 Å", "O2 and O5": "1 P at 1.53 to 1.54 Å and 1 Ca at 2.31 to 2.46 Å", "O3 and O4": "2 H at 0.99 to 1.01 Å (101 to 107° apart), 1 Fe at 2.23 Å and 1 Ca at 2.46 to 2.56 Å", "O6": "1 P at 1.55 Å and 2 Ca at 2.36 and 2.48 Å"}, "shortest_distances_of_other_pairs_Å": {"Ca–Ca": 3.75, "Ca–Fe": 3.85}, "lowest_mixture_of_other_formulas": [{"formula": "Ca2Fe(PO4)2·2H2O", "space_group": "P-1", "share_of_atoms": 0.76, "formation_energy_eV_per_atom": -2.329, "structure_is_from": "the Materials Project"}, {"formula": "H2O", "space_group": "Cmc2_1", "share_of_atoms": 0.24, "formation_energy_eV_per_atom": -1.094, "structure_is_from": "the Materials Project"}], "energy_above_that_mixture_meV_per_atom": -4}, "measured": ["Measured at an unlisted temperature: a = 5.898 Å, b = 6.447 Å, c = 6.816 Å, α = 70.76°, β = 78.36° and γ = 75.76° (Bulletin de Mineralogie 102, 314, 1979; COD 9009706). The relaxed volume is 0.7% smaller. In the measured cell, the relaxed fractional coordinates put every atom but H within 0.05 Å of its measured place, and every H within 0.22 Å. A measured place of H is often rough, above all where it was found with X-rays, which hardly see H and put it too near the atom that it is bonded to.", "Measured: density 2.8 g/cm³ (anapaite, 298 K).", "Measured: density 2.81 g/cm³ (anapaite).", "Measured: volume 9.40 Å³/atom (diffraction)."], "notes_on_the_results": {"notes": ["DFT reaches this structure both by itself and after a learned potential has taken the relaxation's first steps. No distortion of lower symmetry was looked for, except any that an order of spins or orbitals brings, so the crystal may be unstable against one.", "Another state ties with parallel spins, which are shown by convention.", "The lowest orders that were compared lie within 1 meV per magnetic atom of each other, so in this method the crystal would order only below about 10 K, if at all, unless other pairs of spins couple more strongly.", "Through its 7 O, Ca shares edges with 1 Ca and 1 P, and corners with 3 Fe and 3 P. Through its 6 O, Fe shares corners with 6 Ca and 2 P. Through its 4 O, P shares an edge with 1 Ca, and corners with 3 Ca and 1 Fe.", "The formation energy is relative to fcc Ca, Fe's fitted energy, H₂ molecules, black P (measured enthalpies usually start from red P or else from white P, which lies higher) and O₂'s fitted energy.", "The relaxed crystal is itself among the listed phases, one from the Materials Project, and the Materials Project or the COD lists a sample in its space group.", "The magnetic order is undecided, since the lowest states are too close to rank with confidence.", "Occupations of the d shells' natural orbitals, out of 1 for each spin, with U = 2.5 eV on Fe: Fe, majority 1.00 × 4, 0.99 and minority 0.99, 0.12, 0.07, 0.03, 0.02.", "The electrons with a U may settle in several states, and this is the lowest that a search found in this cell.", "The band gap is direct, at the zone-boundary point k = (0.5, 0, 0.5). Both edges of the gap belong to the minority spin. The valence bands are as high at the zone-boundary point k = (0.5, 0.5, 0), to within 0.01 eV. The conduction bands are as low at the zone-boundary point k = (0, 0, 0.5), to within 0.01 eV. Here k is in the reciprocal axes of the conventional cell."]}, "run_times": {"relaxation_and_ground_state": ["The learned potential PET-OMat, first guess at the structure, which DFT may not use (25 atoms): 14 s on 4 vCPUs (AMD EPYC).", "r²SCAN+U single point, 22 runs (spin-polarised): from 7 s (25 atoms, 36 k-points, light settings) to 47 s (50 atoms, 90 k-points) on 16 vCPUs (AMD EPYC), summing to 4.8 min.", "r²SCAN+U single point, 3 runs (25 atoms, light settings): from 10 s (36 k-points) to 19 s (24 k-points, spin-polarised) on 4 vCPUs (Intel Xeon), summing to 46 s.", "r²SCAN+U search for the lowest filling of the orbitals, 3 runs (25 atoms, 12 k-points, spin-polarised, light settings): 18 to 59 s each on 4 vCPUs (AMD EPYC), summing to 1.8 min.", "r²SCAN+U relaxation, 2 runs (25 atoms, spin-polarised, 7 steps): 19 s (45 k-points) and 21 s (36 k-points) on 16 vCPUs (AMD EPYC).", "r²SCAN+U single point with band energies, 2 runs (25 atoms, 180 k-points, spin-polarised): 29 s (bands at 68 k-points) and 32 s (bands at 162 k-points) on 16 vCPUs (AMD EPYC).", "Together these used 1.9 vCPU-hours."]}}